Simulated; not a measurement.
{"formula": "PbAlO(BO3)", "space_group": "Pnma", "property": "the elastic constants, and the bulk, shear and Young's moduli", "method": {"name": "small strains, starting from the crystal as relaxed in PBEsol", "program": "our DFT code", "run_in": "PBEsol", "as_run": ["Our DFT code strained the relaxed crystal, in PBEsol."], "by_quantity": ["bulk modulus: PBEsol, Hill's mean"], "in_general": "The cell is strained slightly along each independent direction, its atoms are relaxed, and the elastic constants are read from the stresses, in the ground state's own method and magnetic order. The moduli are Hill's means for a dense polycrystal at 0 K. They say how a perfect crystal gives at first, and nothing of when it yields or breaks. Our DFT code, VASP or ABINIT gives the forces and stresses, and our own scripts fit the constants to them. Outside our DFT code they also relax the atoms, and they correct VASP's stress for its cutoff."}, "notes": ["Our DFT code strained the relaxed crystal, in PBEsol."], "caution": "Some of these results are doubtful; see the notes after them.", "values": {"bulk_modulus_in_GPa": 79, "shear_modulus_in_GPa": 47, "Young's_modulus_in_GPa": 117}, "structure": {"cell": {"a": 6.96, "b": 5.757, "c": 8.069}, "sites": [["Pb", "4c", 0.0634, 0.25, 0.362], ["Al", "4a", 0, 0, 0], ["B", "4c", 0.272, 0.25, 0.7581], ["O", "4c", 0.1663, 0.25, 0.9029], ["O", "4c", 0.3994, 0.25, 0.3891], ["O", "8d", 0.1728, 0.5432, 0.1848]], "relaxed_in": "PBEsol", "starting_structure": "a measured one from the Crystallography Open Database"}, "notes_on_the_results": {"notes": ["Elastic constants in GPa (atoms relaxed under strains of about 1%, x along a and y in the plane of a and b): C₁₁ = 76.7, C₁₂ = 34.2, C₁₃ = 82.3, C₂₂ = 227, C₂₃ = 69.0, C₃₃ = 143, C₄₄ = 86.0, C₅₅ = 74.2, C₆₆ = 56.9.", "A polycrystal, by Hill's mean: bulk modulus 78.8 GPa, shear modulus 46.8 GPa, Young's modulus 117 GPa, Poisson's ratio 0.25. The crystal is so anisotropic that the mean is only a rough guide, since Reuss's and Voigt's bounds put the bulk modulus between 66.7 and 90.8 GPa and the shear modulus between 32.9 and 60.8 GPa."]}, "run_times": {"this_calculation": ["Our DFT code, PBEsol relaxation in a fixed cell for the elastic constants, 7 runs (28 atoms, 72 k-points): from 7 s (2 steps) to 28 s (5 steps) on 16 vCPUs, summing to 1.9 min."]}}